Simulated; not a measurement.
{"material": "KNb₀.₂₅Sb₀.₇₅O₃/Y₀.₅Bi₀.₅ScO₃ on KNb₀.₂₅Sb₀.₇₅O₃(001)", "family": "junctions of perovskite oxides", "design": {"substrate": "KNb0.25Sb0.75O3", "face": "001", "first": "KNb0.25Sb0.75O3", "second": "Y0.5Bi0.5ScO3"}, "junction": "KNb₀.₂₅Sb₀.₇₅O₃/Y₀.₅Bi₀.₅ScO₃ on KNb₀.₂₅Sb₀.₇₅O₃(001)", "structure": "perovskite", "substrate": "KNb₀.₂₅Sb₀.₇₅O₃", "face": "(001)", "method": {"program": "dft", "version": "0.2.0 for most permittivities and relaxations of superlattices", "settings": "PAW at 520 eV. Each layer is relaxed in r²SCAN as a strained bulk crystal. Its band edges are those of a dielectric-dependent hybrid, which is PBE0 with its share of exact exchange set once to the inverse of the layer's electronic permittivity in r²SCAN. r²SCAN adds the shifts from a finer k-mesh and from spin–orbit coupling. The potentials at the atoms of an r²SCAN superlattice line up the two layers, whose middles are held while the interfaces relax, and the barriers are the mean of its two interfaces'."}, "check_against_measurements": {"summary": "The barrier for holes was compared with five measured junctions (Schafranek et al., 2011; Treske et al., 2015; Baniecki et al., 2017; Kim et al., 2019; Hoffmann et al., 2026), which are too few for a verdict. Two of the five are photoemission values that their authors think 0.3 and 0.4 eV too small, and two more junctions were left out since laboratories disagree. Its mean error was 0.58 eV in a value, more than the measured values' mean size of 0.34 eV, and 0.43 eV in a change between two junctions, which beats predicting no change (0.73 eV) only through one of the five. Two barriers calculated as 1.1 eV were measured as 0.16 and 0.30 eV, and one calculated as −0.54 eV as 0.15 eV. HSE06, which hadn't been chosen beforehand, did better on the same five, with 0.37 eV in a value and 0.16 eV in a change. The barrier for electrons did worse than predicting no change, with a mean error of 1.2 eV on six junctions, whose values were derived from valence offsets and gaps, or from tunnelling fits that their authors call underestimates (Kim et al., 2017 and 2019; Cho et al., 2021). Alloys and the gaps are unchecked.", "properties": {"barrier for holes": {"bar": "missed, with too few cases, an error in a change of 0.43 eV, against a bar of 0.35 and 0.73 for predicting no change, and an error in a value of 0.58 eV, against a bar of 0.17", "least_change_taken_as_resolved": "0.75 eV"}}, "failed": {"barrier for electrons": "an error in a change of 0.83 eV, against a bar of 0.13 and 0.27 for predicting no change"}}, "warnings": "An alloy is one small ordered cell, the interfaces are undoped, and the atoms don't vibrate. Whether a layer could be grown, or would relax its strain, separate or take another structure, is untested. Each bulk layer keeps a centre of inversion, so a ferroelectric is calculated unpolarised. The superlattice's free planes can polarise. In five junctions with a titanate, barring their moves in the plane changed the r²SCAN line-up by up to 0.05 eV. Relaxed in the DFT code's r²SCAN, eleven alloys' lattice constants lay from 0.1% below to 0.8% above the interpolated ones, so an alloy's strains can be out by that much. Two B cations in equal amounts are in rock-salt order, whose gap may be far from a random alloy's. The layers share an AO plane at one interface and a BO₂ plane at the other, and the barriers are the mean of the two. Those planes leave no charge even where the cations' valences differ, so any electron gas is left out.", "definitions": "The barrier for electrons is the second layer's conduction edge less the first's, and that for holes is the first's valence edge less the second's. Of the four methods, the last is the result, and the only one that the check against measurements speaks of. The substrate only sets the lattice in the plane. Strain is positive under tension, against a lattice that in an alloy is interpolated linearly between calculated ones.", "barriers_from_the_first_layer_into_the_second_eV": {"r²SCAN": {"electrons": 3.018, "holes": -0.939}, "HSE06": {"electrons": 3.19, "holes": -1.323}, "dielectric-dependent hybrid": {"electrons": 3.077, "holes": -1.472}, "that hybrid with spin–orbit coupling": {"electrons": 2.467, "holes": -1.471}}, "calculated_alignment": "staggered (type II)", "layers": [{"material": "KNb₀.₂₅Sb₀.₇₅O₃", "is_an_ordered_model_of_an_alloy": true, "strains_along_the_cell_vectors_in_the_plane_percent": [0.0, 0.0], "principal_strains_in_the_plane_percent": [0.0, 0.0], "strain_along_the_growth_percent": -0.11, "mean_bonds_A": {"Nb–O": 1.988, "Sb–O": 1.985}, "mean_B_O_B_angles_degrees": {"in the plane": 179.9, "across the plane": 180.0}, "electronic_permittivity_r2scan": 4.33, "share_of_exact_exchange": 0.231, "orbitals_of_the_edges_r2scan": {"valence": {"O 2p": 1.0}, "conduction": {"O 2s": 0.186, "O 2p": 0.267, "Nb 5s": 0.024, "Nb 4d": 0.01, "Sb 5s": 0.494, "K 4s": 0.012}}, "gap_eV": {"r²SCAN": 1.656, "HSE06": 2.639, "dielectric-dependent hybrid": 3.194, "that hybrid with spin–orbit coupling": 3.201}, "structure_before_relaxing_A": {"symbols": ["O", "O", "O", "O", "O", "O", "O", "O", "O", "O", "O", "O", "Nb", "Sb", "Sb", "Sb", "K", "K", "K", "K"], "cell": [[5.618, 0.0, 0.0], [0.0, 5.618, 0.0], [0.0, 0.0, 7.945]], "positions": [[1.26405, 1.54495, -0.198626], [4.07305, 1.26405, 0.198626], [1.54495, 4.35395, -0.198626], [4.35395, 4.07305, 0.198626], [0.280898, 0.0, 1.98625], [2.528102, 2.809, 1.98625], [1.26405, 1.54495, 4.171126], [4.07305, 1.26405, 3.773874], [1.54495, 4.35395, 4.171126], [4.35395, 4.07305, 3.773874], [-0.280898, 0.0, 5.95875], [3.089898, 2.809, 5.95875], [0.0, 0.0, 0.0], [2.809, 2.809, 0.0], [0.0, 0.0, 3.9725], [2.809, 2.809, 3.9725], [2.809, 0.0, 1.98625], [0.0, 2.809, 1.98625], [2.809, 0.0, 5.95875], [0.0, 2.809, 5.95875]]}, "structure_after_relaxing_A": {"symbols": ["O", "O", "O", "O", "O", "O", "O", "O", "O", "O", "O", "O", "Nb", "Sb", "Sb", "Sb", "K", "K", "K", "K"], "cell": [[5.618, 0.0, 0.0], [0.0, 5.618, 0.0], [-1.2e-05, -1e-06, 7.935892]], "positions": [[1.405523, 1.405487, 7.935468], [4.212516, 1.405538, 0.000509], [1.405472, 4.212461, 7.935383], [4.212465, 4.212512, 0.000424], [0.000652, -6.4e-05, 1.9891], [2.808077, 2.8091, 1.98828], [1.404387, 1.406469, 3.968524], [4.211529, 1.404394, 3.96723], [1.406459, 4.213605, 3.968663], [4.213601, 4.21153, 3.967368], [5.617336, 6.3e-05, 5.946793], [2.809911, 2.808899, 5.947612], [0.0, -0.0, -0.0], [2.809, 2.809, -0.0], [-6e-06, -0.0, 3.967946], [2.808994, 2.809, 3.967946], [2.808973, 1.2e-05, 1.991349], [-4.9e-05, 2.809005, 1.991348], [2.809015, -1.3e-05, 5.944544], [3.7e-05, 2.808994, 5.944545]]}}, {"material": "Y₀.₅Bi₀.₅ScO₃", "is_an_ordered_model_of_an_alloy": true, "strains_along_the_cell_vectors_in_the_plane_percent": [-0.32, -0.32], "principal_strains_in_the_plane_percent": [-0.32, -0.32], "strain_along_the_growth_percent": 0.22, "mean_bonds_A": {"Sc–O": 2.107}, "mean_B_O_B_angles_degrees": {"in the plane": 142.3, "across the plane": 140.3}, "electronic_permittivity_r2scan": 5.16, "share_of_exact_exchange": 0.194, "orbitals_of_the_edges_r2scan": {"valence": {"O 2p": 0.82, "Bi 6s": 0.173}, "conduction": {"O 2s": 0.055, "O 2p": 0.094, "Sc 4s": 0.006, "Sc 3d": 0.363, "Y 4d": 0.119, "Bi 6p": 0.358}}, "gap_eV": {"r²SCAN": 3.735, "HSE06": 4.506, "dielectric-dependent hybrid": 4.799, "that hybrid with spin–orbit coupling": 4.197}, "structure_before_relaxing_A": {"symbols": ["O", "O", "O", "O", "O", "O", "O", "O", "O", "O", "O", "O", "Sc", "Sc", "Sc", "Sc", "Y", "Bi", "Y", "Bi"], "cell": [[5.618, 0.0, 0.0], [0.0, 5.618, 0.0], [0.0, 0.0, 7.985312]], "positions": [[1.26405, 1.54495, -0.199646], [4.07305, 1.26405, 0.199646], [1.54495, 4.35395, -0.199646], [4.35395, 4.07305, 0.199646], [0.280882, 0.0, 1.996328], [2.528118, 2.809, 1.996328], [1.26405, 1.54495, 4.192301], [4.07305, 1.26405, 3.79301], [1.54495, 4.35395, 4.192301], [4.35395, 4.07305, 3.79301], [-0.280882, 0.0, 5.988984], [3.089882, 2.809, 5.988984], [0.0, 0.0, 0.0], [2.809, 2.809, 0.0], [0.0, 0.0, 3.992656], [2.809, 2.809, 3.992656], [2.809, 0.0, 1.996328], [0.0, 2.809, 1.996328], [2.809, 0.0, 5.988984], [0.0, 2.809, 5.988984]]}, "structure_after_relaxing_A": {"symbols": ["O", "O", "O", "O", "O", "O", "O", "O", "O", "O", "O", "O", "Sc", "Sc", "Sc", "Sc", "Y", "Bi", "Y", "Bi"], "cell": [[5.618, 0.0, 0.0], [0.0, 5.618, 0.0], [0.0, 0.0, 7.987518]], "positions": [[1.121448, 1.687187, 7.456768], [3.851213, 1.05827, 0.474864], [1.766787, 4.55973, 7.512654], [4.496552, 3.930813, 0.53075], [0.706544, 0.168956, 1.996879], [2.159812, 3.109264, 1.996879], [1.121448, 1.687187, 4.524508], [3.851213, 1.05827, 3.518895], [1.766787, 4.55973, 4.468623], [4.496552, 3.930813, 3.463009], [4.911456, -0.168956, 5.990638], [3.458188, 2.508736, 5.990638], [-0.0, -0.0, -0.0], [2.809, 2.809, -0.0], [-0.0, -0.0, 3.993759], [2.809, 2.809, 3.993759], [2.876254, -0.290648, 1.996879], [-0.081571, 2.589295, 1.996879], [2.741746, 0.290648, 5.990638], [0.081571, 3.028705, 5.990638]]}}], "superlattice": {"thicknesses_A": {"KNb₀.₂₅Sb₀.₇₅O₃": 21.8, "Y₀.₅Bi₀.₅ScO₃": 26.0}, "atoms_held": [1, 3, 6, 8, 11, 14, 17, 20, 23, 26, 29, 31, 34, 36, 39, 42, 45, 48, 51, 53, 56, 59, 63, 66, 70, 73, 76, 79, 82, 85, 89, 92, 95, 98, 102, 105, 108, 111, 115, 118], "structure_before_relaxing_A": {"symbols": ["O", "O", "O", "O", "O", "O", "O", "O", "O", "O", "O", "O", "O", "O", "O", "O", "O", "O", "O", "O", "O", "O", "O", "O", "O", "O", "O", "O", "O", "O", "O", "O", "O", "Nb", "Nb", "Nb", "Sb", "Sb", "Sb", "Sb", "Sb", "Sb", "Sb", "Sb", "K", "K", "K", "K", "K", "K", "K", "K", "K", "K", "K", "O", "O", "O", "O", "O", "O", "O", "O", "O", "O", "O", "O", "O", "O", "O", "O", "O", "O", "O", "O", "O", "O", "O", "O", "O", "O", "O", "O", "O", "O", "O", "O", "O", "O", "O", "O", "O", "O", "O", "Sc", "Sc", "Sc", "Sc", "Sc", "Sc", "Sc", "Sc", "Sc", "Sc", "Sc", "Sc", "Sc", "Y", "Y", "Y", "Bi", "Bi", "Bi", "Y", "Y", "Y", "Y", "Bi", "Bi", "Bi"], "cell": [[5.618, 0.0, 0.0], [0.0, 5.618, 0.0], [-3.3e-05, -3e-06, 47.783136]], "positions": [[1.405502, 1.405485, 47.782712], [1.405523, 1.405487, 7.935468], [1.405511, 1.405486, 15.87136], [4.212504, 1.405537, 7.936401], [4.212492, 1.405536, 15.872293], [1.405451, 4.212459, 47.782627], [1.405472, 4.212461, 7.935383], [1.40546, 4.21246, 15.871275], [4.212453, 4.212511, 7.936316], [4.212441, 4.21251, 15.872208], [0.000652, 5.617936, 1.9891], [0.00064, 5.617935, 9.924992], [0.000628, 5.617934, 17.860884], [2.808077, 2.8091, 1.98828], [2.808065, 2.809099, 9.924172], [2.808053, 2.809098, 17.860064], [1.404387, 1.406469, 3.968524], [1.404375, 1.406468, 11.904416], [1.404363, 1.406467, 19.840308], [4.211529, 1.404394, 3.96723], [4.211517, 1.404393, 11.903122], [4.211505, 1.404392, 19.839014], [1.406459, 4.213605, 3.968663], [1.406447, 4.213604, 11.904555], [1.406435, 4.213603, 19.840447], [4.213601, 4.21153, 3.967368], [4.213589, 4.211529, 11.90326], [4.213577, 4.211528, 19.839152], [5.617336, 6.3e-05, 5.946793], [5.617324, 6.2e-05, 13.882685], [2.809911, 2.808899, 5.947612], [2.809899, 2.808898, 13.883504], [2.809887, 2.808897, 21.819396], [0.0, -0.0, -0.0], [5.617988, 5.617999, 7.935892], [5.617976, 5.617998, 15.871784], [2.808988, 2.808999, 7.935892], [2.808976, 2.808998, 15.871784], [5.617994, -0.0, 3.967946], [5.617982, -1e-06, 11.903838], [5.61797, 5.617998, 19.83973], [2.808994, 2.809, 3.967946], [2.808982, 2.808999, 11.903838], [2.80897, 2.808998, 19.83973], [2.808973, 1.2e-05, 1.991349], [2.808961, 1.1e-05, 9.927241], [2.808949, 1e-05, 17.863133], [5.617951, 2.809005, 1.991348], [5.617939, 2.809004, 9.92724], [5.617927, 2.809003, 17.863132], [2.809015, 5.617987, 5.944544], [2.809003, 5.617986, 13.880436], [3.7e-05, 2.808994, 5.944545], [2.5e-05, 2.808993, 13.880437], [1.3e-05, 2.808992, 21.816329], [1.121415, 1.687184, 23.289833], [1.121415, 1.687184, 31.277351], [1.121415, 1.687184, 39.264869], [3.85118, 1.058267, 24.295447], [3.85118, 1.058267, 32.282965], [3.85118, 1.058267, 40.270483], [3.851213, 1.05827, 0.474864], [1.766754, 4.559727, 23.345719], [1.766754, 4.559727, 31.333237], [1.766754, 4.559727, 39.320755], [4.496519, 3.93081, 24.351333], [4.496519, 3.93081, 32.338851], [4.496519, 3.93081, 40.326369], [4.496552, 3.930813, 0.53075], [0.706511, 0.168953, 25.817462], [0.706511, 0.168953, 33.80498], [0.706511, 0.168953, 41.792498], [2.159779, 3.109261, 25.817462], [2.159779, 3.109261, 33.80498], [2.159779, 3.109261, 41.792498], [1.121415, 1.687184, 28.345091], [1.121415, 1.687184, 36.332609], [1.121415, 1.687184, 44.320127], [3.85118, 1.058267, 27.339478], [3.85118, 1.058267, 35.326996], [3.85118, 1.058267, 43.314514], [1.766754, 4.559727, 28.289206], [1.766754, 4.559727, 36.276724], [1.766754, 4.559727, 44.264242], [4.496519, 3.93081, 27.283592], [4.496519, 3.93081, 35.27111], [4.496519, 3.93081, 43.258628], [4.911423, 5.449041, 21.823703], [4.911423, 5.449041, 29.811221], [4.911423, 5.449041, 37.798739], [4.911423, 5.449041, 45.786257], [3.458155, 2.508733, 29.811221], [3.458155, 2.508733, 37.798739], [3.458155, 2.508733, 45.786257], [5.617967, 5.617997, 23.820583], [5.617967, 5.617997, 31.808101], [5.617967, -3e-06, 39.795619], [2.808967, 2.808997, 23.820583], [2.808967, 2.808997, 31.808101], [2.808967, 2.808997, 39.795619], [2.809, 2.809, 0.0], [5.617967, 5.617997, 27.814342], [5.617967, 5.617997, 35.80186], [5.617967, -3e-06, 43.789378], [2.808967, 2.808997, 27.814342], [2.808967, 2.808997, 35.80186], [2.808967, 2.808997, 43.789378], [2.876221, 5.327349, 25.817462], [2.876221, 5.327349, 33.80498], [2.876221, 5.327349, 41.792498], [5.536396, 2.589292, 25.817462], [5.536396, 2.589292, 33.80498], [5.536396, 2.589292, 41.792498], [2.741713, 0.290645, 21.823703], [2.741713, 0.290645, 29.811221], [2.741713, 0.290645, 37.798739], [2.741713, 0.290645, 45.786257], [0.081538, 3.028702, 29.811221], [0.081538, 3.028702, 37.798739], [0.081538, 3.028702, 45.786257]]}, "structure_after_relaxing_A": {"symbols": ["O", "O", "O", "O", "O", "O", "O", "O", "O", "O", "O", "O", "O", "O", "O", "O", "O", "O", "O", "O", "O", "O", "O", "O", "O", "O", "O", "O", "O", "O", "O", "O", "O", "Nb", "Nb", "Nb", "Sb", "Sb", "Sb", "Sb", "Sb", "Sb", "Sb", "Sb", "K", "K", "K", "K", "K", "K", "K", "K", "K", "K", "K", "O", "O", "O", "O", "O", "O", "O", "O", "O", "O", "O", "O", "O", "O", "O", "O", "O", "O", "O", "O", "O", "O", "O", "O", "O", "O", "O", "O", "O", "O", "O", "O", "O", "O", "O", "O", "O", "O", "O", "Sc", "Sc", "Sc", "Sc", "Sc", "Sc", "Sc", "Sc", "Sc", "Sc", "Sc", "Sc", "Sc", "Y", "Y", "Y", "Bi", "Bi", "Bi", "Y", "Y", "Y", "Y", "Bi", "Bi", "Bi"], "cell": [[5.618, 0.0, 0.0], [0.0, 5.618, 0.0], [-3.3e-05, -3e-06, 47.783136]], "positions": [[1.150563, 1.537092, 47.310948], [1.405523, 1.405487, 7.935468], [1.399572, 1.401877, 15.833595], [4.212504, 1.405537, 7.936401], [4.202727, 1.403141, 15.910197], [1.616913, 4.509438, 47.284954], [1.405472, 4.212461, 7.935383], [1.394222, 4.206203, 15.832889], [4.212453, 4.212511, 7.936316], [4.203914, 4.20824, 15.909259], [0.104381, 5.629037, 1.966332], [0.00064, 5.617935, 9.924992], [0.117645, 5.622331, 17.863146], [2.711569, 2.819133, 2.036086], [2.808065, 2.809099, 9.924172], [2.628996, 2.817483, 17.861072], [1.401282, 1.382784, 4.032281], [1.404375, 1.406468, 11.904416], [1.372745, 1.434216, 20.089394], [4.217846, 1.391146, 3.950151], [4.211517, 1.404393, 11.903122], [4.078862, 1.286711, 19.667315], [1.385282, 4.207597, 4.03316], [1.406447, 4.213604, 11.904555], [1.584652, 4.405045, 20.111617], [4.215522, 4.217478, 3.948133], [4.213589, 4.211529, 11.90326], [4.33169, 4.106346, 19.61351], [5.596018, -0.002563, 5.96901], [5.617324, 6.2e-05, 13.882685], [2.834368, 2.806628, 5.947576], [2.809899, 2.808898, 13.883504], [3.097814, 2.6712, 21.722084], [-0.111534, 0.010442, 0.001798], [5.617988, 5.617999, 7.935892], [5.630127, 5.611521, 15.870047], [2.808988, 2.808999, 7.935892], [2.799667, 2.805432, 15.864418], [5.619854, -0.007803, 3.98609], [5.617982, 5.617999, 11.903838], [5.579607, 5.626315, 19.849965], [2.797844, 2.802482, 3.970476], [2.808982, 2.808999, 11.903838], [2.841637, 2.84562, 19.823079], [2.781763, -0.024996, 2.055438], [2.808961, 1.1e-05, 9.927241], [2.795267, -0.013047, 17.829437], [5.619167, 2.768658, 2.070929], [5.617939, 2.809004, 9.92724], [5.607239, 2.771117, 17.820137], [2.811058, 5.614119, 5.953281], [2.809003, 5.617986, 13.880436], [-0.004237, 2.804874, 5.954024], [2.5e-05, 2.808993, 13.880437], [0.034047, 2.951343, 21.864125], [1.325066, 1.569552, 23.452871], [1.121415, 1.687184, 31.277351], [1.128501, 1.687128, 39.262554], [3.939439, 1.06575, 24.073362], [3.85118, 1.058267, 32.282965], [3.86594, 1.073806, 40.282755], [3.95818, 1.060073, 0.051152], [1.895733, 4.619765, 23.434092], [1.766754, 4.559727, 31.333237], [1.766789, 4.560184, 39.313572], [4.52785, 3.971054, 24.36808], [4.496519, 3.93081, 32.338851], [4.489486, 3.947636, 40.34082], [4.59708, 3.920349, 0.057934], [0.733252, 0.124894, 25.844174], [0.706511, 0.168953, 33.80498], [0.724462, 0.168893, 41.772176], [2.196461, 3.146718, 25.821323], [2.159779, 3.109261, 33.80498], [2.158441, 3.115905, 41.779213], [1.155397, 1.680302, 28.346548], [1.121415, 1.687184, 36.332609], [1.165551, 1.650747, 44.32374], [3.877801, 1.077764, 27.258565], [3.85118, 1.058267, 35.326996], [3.872822, 1.053964, 43.329978], [1.751217, 4.532202, 28.341084], [1.766754, 4.559727, 36.276724], [1.795587, 4.575416, 44.231513], [4.535609, 3.926274, 27.289936], [4.496519, 3.93081, 35.27111], [4.522869, 3.919965, 43.279784], [5.138424, 5.600502, 21.744971], [4.906866, 5.453743, 29.807936], [4.911423, 5.449041, 37.798739], [5.003293, 5.448356, 45.759991], [3.467388, 2.506284, 29.807939], [3.458155, 2.508733, 37.798739], [3.390123, 2.561707, 45.749045], [5.753948, 5.623424, 23.859427], [5.617967, 5.617997, 31.808101], [5.62362, 5.622106, 39.783553], [2.797869, 2.848548, 23.835823], [2.808967, 2.808997, 31.808101], [2.807911, 2.813947, 39.789462], [2.82146, 2.866924, 0.015622], [5.63409, 5.632513, 27.809914], [5.617967, 5.617997, 35.80186], [5.668812, 5.626564, 43.73764], [2.83796, 2.824034, 27.815402], [2.808967, 2.808997, 35.80186], [2.783376, 2.810651, 43.768699], [2.925947, 5.368605, 25.710717], [2.876221, 5.327349, 33.80498], [2.894954, 5.330696, 41.796695], [5.57731, 2.641381, 25.798212], [5.536396, 2.589292, 33.80498], [5.527858, 2.596078, 41.78433], [2.816553, 0.369926, 22.019151], [2.735731, 0.294498, 29.820012], [2.741713, 0.290645, 37.798739], [2.724708, 0.327723, 45.753238], [0.106925, 3.045367, 29.790387], [0.081538, 3.028702, 37.798739], [-0.007465, 3.056741, 45.805397]]}}, "run_times": ["r²SCAN relaxation of a strained layer in the DFT code, 4 runs (20 atoms): 37 to 123 s each on 16 vCPUs (AMD EPYC, Intel Xeon).", "r²SCAN bands and permittivity of a strained layer in the DFT code, 2 runs (20 atoms): 128 to 141 s each on 16 vCPUs (AMD EPYC, Intel Xeon).", "r²SCAN, HSE06, dielectric-dependent hybrid and spin–orbit levels of a strained layer in the DFT code, 2 runs (20 atoms): 147 to 264 s each on 16 vCPUs (AMD EPYC, Intel Xeon).", "r²SCAN relaxation of the superlattice (120 atoms): 248 s on 16 vCPUs (AMD EPYC)."]}